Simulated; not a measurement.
{"formula": "Ca3Pd2Ag4", "space_group": "C2/m", "property": "Bader charges", "method": {"name": "r²SCAN, with Bader's analysis of the density", "program": "our DFT code", "known_error": "In our tests on over 100 crystals, our DFT code's and VASP's mean charges of an element differed by 0.01 e in the median, and by about 0.3 e at most, in perchlorates, where our DFT code's match a calculation with all the electrons."}, "notes": ["Sites are numbered by element in the order of the structure's list, and are given only where an element's atoms differ by 0.05 e or more.", "A Bader charge is not an oxidation state: in a salt it's usually smaller, and in an alloy it also counts how the atoms share the space.", "Our own script averages the atoms' charges, and gives any maximum of the density on a bond between two like atoms of a non-metal or metalloid to those atoms.", "Electrons between the atoms, as in an electride, count as an atom's unless the density has a maximum there."], "values": {"mean_charges_e": {"Ca": 1.39, "Pd": -0.96, "Ag": -0.56}, "charges_of_unlike_sites_e": {"Ag1": -0.61, "Ag2": -0.51}, "mean_basin_volumes_Å3": {"Ca": 14.8, "Pd": 26.9, "Ag": 25.2}}, "structure": {"cell": {"a": 10.224, "b": 4.74, "c": 8.601, "beta": 107.35}, "sites": [["Ca", "2a", 0, 0, 0], ["Ca", "4i", 0.3922, 0, 0.6281], ["Pd", "4i", 0.2673, 0, 0.2522], ["Ag", "4i", 0.0993, 0, 0.6417], ["Ag", "4i", 0.2974, 0, 0.9423]], "relaxed_in": "r²SCAN", "starting_structure": "a calculated one from the Alexandria database"}, "ground_state": {"method": "r²SCAN", "program": "our DFT code", "energy_above_hull_meV_per_atom": 79, "magnetic_order": "none"}, "run_times": {"this_property": ["Our DFT code, r²SCAN single point with Bader charges (9 atoms, 480 k-points): 15 s on 16 vCPUs (Intel Xeon)."]}}